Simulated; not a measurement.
{"formula": "K3AlP2", "space_group": "P-1", "property": "point defect", "of": {"defect": "C on P's site", "site": ["P", "2i", 0.2805, 0.7803, 0.8576]}, "method": {"name": "HSE06 supercell at one k-point, with the atoms held where r²SCAN+rVV10 left them after a search in PBEsol, and corrected for its size", "program": "VASP 6.6.1, with our DFT code for the band gap and the permittivities, and pydefect 0.10.1 for the correction"}, "notes": ["VASP then ran HSE06 on six of the defect's structures and on the perfect cell, with the atoms held. Those are the states that were stable in r²SCAN or might become so, and the hybrid hasn't tested any other charge. The valence-band top is the perfect cell's highest level, moved by r²SCAN's step from its k-point to the true top, and the gap of 1.4 eV is HSE06's by our DFT code.", "Only the nearest neighbours are listed, so longer bonds may be left out."], "caution": "Some of these results are doubtful; see the notes after them.", "structure": {"cell": {"a": 8.789, "b": 11.744, "c": 15.141, "alpha": 72.58, "beta": 73.25, "gamma": 71.86}, "sites": [["K", "2i", 0.0134, 0.3792, 0.0851], ["K", "2i", 0.0092, 0.425, 0.6597], ["K", "2i", 0.0367, 0.0813, 0.2432], ["K", "2i", 0.1552, 0.0842, 0.807], ["K", "2i", 0.1785, 0.9197, 0.4719], ["K", "2i", 0.2809, 0.2485, 0.8818], ["K", "2i", 0.31, 0.7624, 0.1821], ["K", "2i", 0.3222, 0.398, 0.194], ["K", "2i", 0.326, 0.6217, 0.482], ["K", "2i", 0.3371, 0.573, 0.7448], ["K", "2i", 0.4642, 0.9004, 0.6504], ["K", "2i", 0.4796, 0.1075, 0.0874], ["Al", "2i", 0.0927, 0.8574, 0.9912], ["Al", "2i", 0.1399, 0.2669, 0.4462], ["Al", "2i", 0.3434, 0.6114, 0.9904], ["Al", "2i", 0.3491, 0.2213, 0.5748], ["P", "2i", 0.0126, 0.7072, 0.6568], ["P", "2i", 0.0911, 0.6615, 0.1056], ["P", "2i", 0.1363, 0.1286, 0.5918], ["P", "2i", 0.1722, 0.0128, 0.0377], ["P", "2i", 0.2805, 0.7803, 0.8576], ["P", "2i", 0.3422, 0.3688, 0.4307], ["P", "2i", 0.406, 0.4092, 0.9604], ["P", "2i", 0.4954, 0.828, 0.318]], "relaxed_in": "r²SCAN+rVV10", "starting_structure": "a measured one from the Crystallography Open Database"}, "values": {"host_band_gap_eV": 1.41, "stable_charges": null, "transition_levels": [{"charges": "+2/0", "above_valence_band_eV": null, "below_conduction_band_eV": null}, {"charges": "0/-1", "above_valence_band_eV": 1.37, "below_conduction_band_eV": 0.03}]}, "ground_state": {"method": "r²SCAN+rVV10", "program": "our DFT code", "energy_above_hull_meV_per_atom": 0, "magnetic_order": "none"}, "notes_on_the_results": {"notes": ["Charges from +3 to −1 were calculated, in a supercell of 96 atoms whose images lie 12.3 Å apart. There, at one mean-value k-point, away from Γ, VASP relaxed 21 defect structures with PBEsol, and then, with r²SCAN+rVV10, the best at each charge that the defect held. A relaxation stops, often at its first step in the second functional, once it is predicted to gain under 4 meV more in the first or 8 meV in the second, and that gain is counted. One that runs out of steps may have up to 50 meV left. The size correction (after Kumagai and Oba) uses a static permittivity of 8.7 to 13.0 by axis. Of three sites it is on the one that is lowest at a charge of −1, by 0.20 and 0.20 eV in PBEsol. Its other charges were started only there, and on another site its levels may differ. Of the eight sites that P has, only three were calculated.", "The study in r²SCAN has these doubts. The closed shell at a charge of +1 came out unstable beside a stable open one, from whose structure it wasn't started. So a lower form or spin of it may have been missed, and its energy and levels aren't settled. That charge may be the lowest in mid-gap, so the energy there isn't settled. The hybrid ran only on its structures, so a level beside a charge of +1 isn't settled here either.", "As the Fermi level rises through the gap, the defect's charge seems to go from +2 to 0, then −1. (+2/0) isn't settled, and came out 0.70 eV above the valence-band top and 0.71 eV below the conduction-band bottom. It takes more than one electron at once, but there the charge +1 lies 0.04 eV higher, so near that a negative U isn't shown. (0/−1) lies 1.37 eV above the valence-band top and 0.03 eV below the conduction-band bottom.", "Counting from the valence-band top, the study from r²SCAN+rVV10's energies, in the same gap, has (+2/0) at 0.59 eV; (0/−1) at 1.38 eV. Not all of that study's levels are settled.", "At a charge of −1, it has 2 Al at 1.99 Å and 6 K at 3.00 to 3.33 Å, where P had 2 Al at 2.42 Å and 6 K at 3.21 to 3.42 Å, and lies 0.3 Å off the site. At a charge of 0, with one unpaired electron and 67% of the atoms' spin on one C, it has 2 Al at 2.03 Å and 6 K at 2.99 to 3.48 Å, where P had 2 Al at 2.42 Å and 6 K at 3.21 to 3.42 Å, and lies 0.3 Å off the site. At a charge of +2, with one unpaired electron and 56% of the atoms' spin on one C, it has 1 P at 1.91 Å, 2 Al at 1.92 Å and 1 K at 3.04 Å, where P had 2 Al at 2.42 Å and 6 K at 3.21 to 3.42 Å (of which 5 K are now 3.45 to 4.79 Å away), and lies 1.5 Å off the site, and one K atom has moved 0.9 Å away from the defect's site.", "The level (0/−1) lies so near the conduction-band bottom that the charge −1 may not be stable.", "The remaining notes are on the crystal's structure and ground state.", "An estimate puts this formula's other structure higher. It rests on a stored DFT result in our DFT code's r²SCAN, shifted by a fit to the scale of our DFT code's r²SCAN+rVV10. Only the shift depends on a structure that a learned potential relaxed.", "At its size, the gap in r²SCAN+rVV10 is typically 20 to 40% too narrow, by our tests, and can be under half the real one."], "on_the_method": {"known_error": "Only two deep acceptors' levels were checked, which were 0.06 and 0.13 eV deeper than measured."}}, "run_times": {"this_property": ["Our DFT code, r²SCAN single point, 2 runs (48 atoms): 13 s (8 k-points) and 27 s (32 k-points) on 16 vCPUs (AMD EPYC).", "Our DFT code, r²SCAN single point with band energies, 3 runs (48 atoms): from 16 s (8 k-points, bands at 7 k-points) to 35 s (8 k-points, bands at 40 k-points) on 16 vCPUs, summing to 72 s.", "Our DFT code, HSE06 single point (48 atoms, 4 k-points): 3.8 min on 32 vCPUs (Intel Xeon).", "Our DFT code, r²SCAN DFPT Γ-point phonons, permittivity and Born charges with their ground state (48 atoms, 18 k-points, further k-points of its own for the field's response): 13 min on 16 vCPUs (Intel Xeon).", "pydefect, finite-size charge corrections, 32 runs: 2 to 5 s each on 4 vCPUs, summing to 80 s.", "Its runs, timed or not, include those on the perfect crystal, and the semilocal search for the defect's structures."]}}